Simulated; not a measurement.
{"formula": "K2CrH5", "space_group": "P4/mmm", "property": "band gap", "method": {"name": "HSE06, without phonons or spin–orbit coupling", "program": "dft", "known_error": "In our tests on 44 magnetic insulators of 3d metals, HSE06 missed the measured gap, mostly an edge of absorption, by 0.7 eV on average, and was usually too wide."}, "notes": ["Whether the gap is direct is judged in the zone of the magnetic cell, which is twice as large as the crystal's primitive cell and folds its bands.", "HSE06 can open a false gap in a magnetic chalcogenide, pnictide or intermetallic compound of V, Cr, Fe, Co or Ni that is really a metal, or make a real gap far too wide: in one of our tests three times the measured one.", "Excitations within a partly filled d shell can absorb light far below this gap.", "The remaining notes are on the crystal's structure and ground state.", "r²SCAN can choose the wrong magnetic order, or give one to a crystal that really has none."], "structure": {"cell": {"a": 5.992, "c": 3.56}, "sites": [["K", "2e", 0, 0.5, 0.5], ["Cr", "1a", 0, 0, 0], ["H", "1b", 0, 0, 0.5], ["H", "4j", 0.2044, 0.2044, 0]], "relaxed_in": "r²SCAN", "starting_structure": "a calculated one, made by putting other elements into a structure from the Materials Project or the Crystallography Open Database and relaxing it with the learned potential PET-OMat"}, "values": {"band_gap_eV": 4.15, "gap_type": "direct", "least_direct_gap_eV": 4.15}, "ground_state": {"method": "r²SCAN", "program": "dft", "energy_above_hull_meV_per_atom": 0, "band_gap_eV": 2.72, "magnetic_order": "antiferromagnetic"}, "run_times": {"this_property": ["HSE06 single point with band energies (16 atoms, 3×3×3 k-mesh, bands at 4 k-points, spin-polarised): 12 s on 16 vCPUs (AMD EPYC)."]}}